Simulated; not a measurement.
{"title": "SiH₂(g) + H* → SiH₃*, at a surface Si atom on H-covered Si(111)", "sort": "insertion in a surface bond", "process": "epitaxy on Si from the vapour, or its doping, pretreatment or contamination", "equation": "SiH₂(g) + H* → SiH₃*", "surface": "H-covered Si(111): unreconstructed. Each dangling bond bears H. The site is a surface Si atom. In the equation, * marks a group on the surface.", "molecules": ["silylene"], "series": [{"series": "insertion in a surface bond, as the face changes (reaction: SiH₂(g) + H* → SiH₃*; crystal: Si; cover of the other sites: H)", "what_changes": "the face", "here": "(111), at a surface Si atom"}, {"series": "insertion in a surface bond, as the reaction changes (crystal: Si; face: (111); cover of the other sites: H; at a surface Si atom)", "what_changes": "the reaction", "here": "SiH₂(g) + H* → SiH₃*"}, {"series": "insertion in a surface bond, as the crystal changes (reaction: SiH₂(g) + H* → SiH₃*; face: (111); cover of the other sites: H)", "what_changes": "the crystal", "here": "Si, at a surface Si atom"}], "method": {"slab": "The slab has 8 atomic layers, and was built at the bulk's r²SCAN+rVV10 lattice constants. Its lowest two layers are held, as is the underside's ending of H. The top's reconstruction and cover were chosen, and weren't tested against others. For this record DFT relaxed all but the 27 held atoms of the slab's 90 (Si₇₂H₁₈), in a periodic cell of 11.53 by 11.53 Å at 120° (1.15 nm²) that is 30 Å high.", "dft": "Plane-wave PAW DFT in our DFT code, with a cutoff of 510 eV (around which the plane waves fade out), a 2×2 mesh of k-points shifted from Γ by 0.5 and 0.5 of a step, Gaussian smearing of 0.02 eV and a dipole correction. Each gas is one molecule in a box, at the same cutoff. Structures were converged on r²SCAN+rVV10's own forces, to 0.03 eV/Å unless a doubt says otherwise, by our optimiser, in which a learned potential only chooses the next point. Each energy is then a single point with a search for lower electronic states, magnetic ones included. The values in HSE06-D3(BJ), rev-vdW-DF2, RPBE and ωB97M-V are such single points on r²SCAN+rVV10's structures, and not those methods' own minima or saddles. RPBE has no dispersion term, so can put a state that dispersion binds, as it does a large adsorbed molecule, far too high.", "search": "Paths were searched with the potential PET-MAD (PET-MAD-S 1.6, learned from r²SCAN without spin), with D3(BJ) added. From 1 choice of reacting atoms it relaxed 112 poses with the bonds half made, tried to climb from 17 of them to saddles, and drove the bonds from 10 other starts, and found 16 paths, repeats included. One of the lowest paths was then tried in DFT. A lower path, or another reaction altogether, may exist. Any barrier between the gas and the path's start wasn't searched for in DFT.", "clusters": "A value “on a cluster” is the slab's in ωB97M-V, plus the named method's less ωB97M-V's on H12Si5, which is cut from each structure around the reacting atoms, with H on its 9 cut bonds. A gas is its own cluster. Those runs are our DFT code's, all-electron and scalar-relativistic, with the functionals in x2c-TZVPPall with added diffuse functions, and with no counterpoise correction. CCSD(T) is on restricted Hartree–Fock orbitals, with a frozen core and frozen natural orbitals, in x2c-TZVPPall, and MP2 adds the step to x2c-QZVPPall with diffuse functions, without extrapolating. Whatever the cluster leaves out, such as most of a molecule's binding by dispersion, stays the hybrid's. As a test of the cut, the change from r²SCAN+rVV10 to ωB97M-V in the reaction energy differs by 0.07 eV between cluster and slab, or 2% of that value.", "zero_point_terms": "They are harmonic, from the vibrations of 8 atoms at and around the reacting bonds, with all the others held. Each is for r²SCAN+rVV10's own states, and needn't suit a method whose value is between others."}, "known_errors": ["This sort of step hasn't been checked against measurements. Where 17 of our saddles' energies from the gas were set against experiments, mostly for small molecules on silicon and metals, r²SCAN+rVV10 was off by 0.38 eV on average (70% of their mean size), and too low in 16. On the same structures the error was 0.30 eV (55%) in rev-vdW-DF2, 0.28 eV (51%) in RPBE.", "In 94 random steps of this kind, a second search with two to four times the tries found a path more than 0.1 eV lower, or one with no barrier, in 6, where barriers averaged 1.0 eV. Six slower ones hadn't ended, and neither search can find a mechanism that wasn't among its routes.", "On our structures, mostly of non-metals, VASP's single points repeated 133 of r²SCAN+rVV10's barriers to 0.008 eV on average (1% of their mean size), and 159 reaction energies to 0.012 eV (1%). A finer k-mesh moved such values by under 0.01 eV on average (under 1%), and by 0.17 eV at most.", "Energies are electronic ones, extrapolated to no smearing, with no zero-point, thermal or entropy terms and no spin–orbit coupling. They hold for this slab and coverage, and the slab's size wasn't varied for this case."], "doubts": ["Some of these results are doubtful; see the notes after them."], "reacting_bonds": {"site_and_mechanism": "the Si atom enters the Si–H bond", "bonds_to_form": ["Si91–Si5", "Si91–H89"], "bonds_to_break": ["Si5–H89"]}, "outcome": "No barrier was found along this path. DFT followed it downhill to the reacted state. It starts 0.16 eV below the reactants apart, with the gas's nearest atom 3.0 Å from one of the surface's.", "values": [{"quantity": "barrier from the path's start to its end", "definition": "No saddle was found, in r²SCAN+rVV10. The other methods didn't test that.", "eV": {"r²SCAN+rVV10": 0.0}}, {"quantity": "reaction energy", "definition": "The energy of the path's end less that of the reactants apart. It's negative where the step releases energy. The product is the minimum in which this path ends, and may not be the lowest.", "eV": {"r²SCAN+rVV10": -2.99, "CCSD(T) on a cluster": -2.77, "HSE06-D3(BJ)": -3.06, "rev-vdW-DF2": -2.77, "RPBE": -2.44, "ωB97M-V": -2.71}, "agreement": "The slab's 4 methods with dispersion agree on the sign, and span 0.35 eV, or 12% of r²SCAN+rVV10's value. RPBE, without dispersion, has the same sign as r²SCAN+rVV10.", "zero_point_term_to_add_eV": {"r²SCAN+rVV10": 0.15}}], "states": {"about": "All of these are r²SCAN+rVV10's, unless a key names another method. An atom's number is its place in the cell, and a bonded neighbour is any atom within about 1.3 times the sum of the covalent radii, which at a saddle can be a mere contact. Energies count from the surface before the step, with any arriving gas far away. Stiff vibrations are the harmonic ones above 1300 cm⁻¹, of the atoms around the reacting bonds alone. Bader's charges are left out where their basins were doubtful, and on a slab with covalent bonds between like atoms, where their signs can mislead. Löwdin's are on another scale, and are too positive by the electrons that their orbitals miss, as their mean shows. A slab's gap and edges are those of the whole thin slab at its k-points, surface states and underside included, so they aren't the material's own. Those points omit Γ, so they can overstate even the slab's gap, and serve only to compare states. Where a molecule has no bound empty level, its LUMO is a state of its box. The dipole is the whole cell's, and is positive where its positive end is on top.", "in_order": [{"state": "the surface before the step", "is": "a minimum", "lengths_Å": {"Si5–H89": 1.5}, "stiff_vibrations_per_cm": [2144], "bonded_neighbours_Å": {"Si5": "H89 1.50, Si14 2.35, Si18 2.35, Si17 2.35", "H89": "Si5 1.50"}, "loewdin_charges_e": {"Si5": 0.15, "H89": -0.05, "mean of all atoms": 0.04}, "gap_eV": {"r²SCAN+rVV10": 1.26, "HSE06-D3(BJ)": 1.67}, "band_edges_from_the_vacuum_eV": {"r²SCAN+rVV10": {"highest_filled": -4.99, "lowest_empty": -3.74}, "HSE06-D3(BJ)": {"highest_filled": -5.22, "lowest_empty": -3.54}}, "dipole_e_Å": 0.0}, {"state": "the arriving gas", "is": "a molecule of SiH₂", "stiff_vibrations_per_cm": [2040, 2044], "bonded_neighbours_Å": {"Si91": "H93 1.52, H92 1.52"}, "loewdin_charges_e": {"Si91": 0.29, "mean of all atoms": 0.05}, "homo_lumo_gap_eV": {"r²SCAN+rVV10": 2.58, "HSE06-D3(BJ)": 3.01}}, {"state": "the path's start", "is": "no minimum, but the point from which DFT's free relaxation began, as the potential's search placed it", "energy_eV": -0.16, "lengths_Å": {"Si91–Si5": 4.32, "Si91–H89": 2.99, "Si5–H89": 1.51}}, {"state": "the path's end", "is": "a minimum", "energy_eV": -2.99, "lengths_Å": {"Si91–Si5": 2.34, "Si91–H89": 1.49, "Si5–H89": 3.17}, "stiff_vibrations_per_cm": [2198, 2210, 2214], "bonded_neighbours_Å": {"Si5": "Si91 2.34, Si18 2.35, Si17 2.35, Si14 2.35", "H89": "Si91 1.49", "Si91": "H93 1.49, H92 1.49, H89 1.49, Si5 2.34"}, "loewdin_charges_e": {"Si5": 0.01, "H89": -0.06, "Si91": 0.4, "mean of all atoms": 0.04}, "gap_eV": {"r²SCAN+rVV10": 1.26, "HSE06-D3(BJ)": 1.68}, "dipole_e_Å": 0.0}]}, "structures": {"about": "Positions in Å of the reacting groups and the atoms that hold them, with the vacuum along +z. The slab is periodic in its plane, so two bonded atoms may be printed a cell apart. The minima and saddles are r²SCAN+rVV10's.", "the path's start": "Si5 1.95 5.54 17.68; Si14 1.94 3.32 16.92; Si17 0.02 6.65 16.93; Si18 3.86 6.65 16.91; H89 1.98 5.53 19.19; Si91 3.45 4.64 21.63; H92 4.14 5.97 21.91; H93 2.29 5.02 22.56", "the path's end": "Si5 1.92 5.55 17.68; Si14 1.92 3.33 16.90; Si17 0.00 6.66 16.90; Si18 3.84 6.65 16.90; H89 2.02 6.98 20.51; Si91 1.93 5.58 20.02; H92 3.10 4.81 20.54; H93 0.69 4.97 20.55"}, "notes_on_the_results": {"doubts": ["The single point of the arriving gas has a force of 0.24 eV/Å, where the run that made its structure had 0.01."]}, "run_times": ["relaxations with the learned potential PET-MAD and D3(BJ) (90 atoms): 19 s on 8 vCPUs (AMD EPYC).", "search for the step's paths with the learned potential PET-MAD and D3(BJ) (93 atoms): 2,477 s on 16 vCPUs (AMD EPYC).", "r²SCAN+rVV10 relaxation in our DFT code, with the learned potential PET-MAD choosing the steps, 2 runs (90 to 93 atoms): 34 to 130 s each on 16 vCPUs (AMD EPYC).", "r²SCAN+rVV10 single point in our DFT code, with a search for lower electronic states, 4 runs (90 to 93 atoms): 71 to 451 s each on 16 vCPUs (AMD EPYC).", "r²SCAN+rVV10 relaxation of a molecule in our DFT code, with the learned potential PET-MAD choosing the steps (3 atoms): 16 s on 8 vCPUs (AMD EPYC).", "r²SCAN+rVV10 single point of a molecule in our DFT code, with a search for lower electronic states (3 atoms): 55 s on 8 vCPUs (AMD EPYC).", "r²SCAN+rVV10 search for saddles and their ends in our DFT code, with the learned potential PET-MAD choosing the steps (93 atoms): 314 s on 16 vCPUs (AMD EPYC).", "rev-vdW-DF2 single point of a molecule in our DFT code, with a search for lower electronic states (3 atoms): 14 s on 8 vCPUs (AMD EPYC).", "RPBE single point of a molecule in our DFT code, with a search for lower electronic states (3 atoms): 8 s on 8 vCPUs (AMD EPYC).", "HSE06-D3(BJ) single point of a molecule in our DFT code, with a search for lower electronic states (3 atoms): 20 s on 8 vCPUs (AMD EPYC).", "ωB97M-V single point of a molecule in our DFT code, with a search for lower electronic states (3 atoms): 45 s on 8 vCPUs (AMD EPYC).", "rev-vdW-DF2 single point in our DFT code, with a search for lower electronic states, 2 runs (90 to 93 atoms): 37 to 133 s each on 16 vCPUs (AMD EPYC, Intel Xeon).", "RPBE single point in our DFT code, with a search for lower electronic states, 2 runs (90 to 93 atoms): 28 to 48 s each on 16 vCPUs (AMD EPYC).", "HSE06-D3(BJ) single point in our DFT code, with a search for lower electronic states, 2 runs (90 to 93 atoms): 21 to 22 s each on one H200.", "ωB97M-V single point in our DFT code, with a search for lower electronic states, 2 runs (90 to 93 atoms): 44 to 46 s each on one H200.", "r²SCAN+rVV10 force constants by finite differences in our DFT code, 2 runs (90 to 93 atoms): 163 to 508 s each on 16 vCPUs (AMD EPYC).", "r²SCAN+rVV10 force constants by finite differences in our DFT code (3 atoms): 43 s on 8 vCPUs (AMD EPYC).", "single points of a molecule or a capped cluster in HSE06-D3(BJ), ωB97M-V, r²SCAN+rVV10, in a triple-zeta basis, in our DFT code, 3 runs (3 to 17 atoms): 4 to 16 s each on 8 vCPUs (AMD EPYC).", "CCSD(T) of a molecule or a capped cluster in a triple-zeta basis, with MP2 in a quadruple-zeta one, in our DFT code, 3 runs (3 to 17 atoms): 5 to 118 s each on 8 vCPUs (AMD EPYC, Intel Xeon)."]}